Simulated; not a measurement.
{"formula": "NiPt2Se6", "space_group": "C2/m", "property": "Seebeck coefficient against doping and temperature", "of": {"carriers": "electrons"}, "method": {"name": "Boltzmann equation at a constant relaxation time, on r²SCAN's bands with spin–orbit coupling and without rVV10", "program": "The DFT code and BoltzTraP2 26.3.1", "known_error": "In our tests on six undoped semimetals at 300 K, it had the wrong sign in four, and missed the measured coefficients by 9 to 177 μV/K. In later tests with the DFT code on ScAs and WSi₂, whose bands overlap by over 1 eV, it had the right signs, and missed their small coefficients by up to 7 μV/K. In our tests on 18 doped crystals with gaps under 1 eV in r²SCAN, it missed 76 measured coefficients by 24 μV/K in the median, and nine in ten by under 100. Our checks add no k-points between the lines that a note describes, so a value can occasionally be off by several times what they show, above all where many bands cross near an edge, as in a supercell."}, "notes": ["Each mass is that of one parabolic band with as many electrons and the same conductivity or Seebeck coefficient. Those are of the electrons alone, and count the undoped crystal's own among them.", "The values without an axis are for grains of all orientations side by side. In so low a symmetry the axes are the conductivity's principal ones, which are found anew at each doping and temperature.", "While one sign of carrier conducts, the coefficient depends on how the relaxation time changes with energy, and not on its length. The second set of values has scattering in proportion to the density of states, which in doped crystals missed measurements by more, nearly always falling short, and sometimes had the wrong sign. Among undoped semimetals it had the measured sign in CoSi, NbP, NbAs, TaAs and ScAs, but on r²SCAN's bands not in Fe₂VAl.", "Doping only moves the Fermi level in the static crystal's bands, which is crude at 10²¹ per cm³. Phonon drag and polarons are left out, and whether the crystal can be so doped or so heated isn't calculated."], "caution": "Some of these results are doubtful; see the notes after them.", "values": {"net_doping_per_cm3": [1e+18, 1e+19, 1e+20, 1e+21], "seebeck_coefficient_microvolt_per_K": {"300 K": [-63, -66, -85, -62], "600 K": [-73, -74, -89, -98], "900 K": [-61, -62, -72, -103]}, "seebeck_coefficient_with_scattering_by_density_of_states_microvolt_per_K": {"300 K": [0, -2, -21, -19], "600 K": [22, 21, 12, -21], "900 K": [36, 36, 32, 1]}, "seebeck_coefficient_by_axis_microvolt_per_K": {"best conducting": {"300 K": [-22, -24, -45, -73], "600 K": [-26, -27, -43, -111], "900 K": [-51, -53, -66, -113]}, "second": {"300 K": [-105, -106, -111, -66], "600 K": [-75, -77, -97, -108], "900 K": [-22, -23, -35, -122]}, "third": {"300 K": [-81, -84, -108, -45], "600 K": [-134, -135, -136, -69], "900 K": [-126, -127, -127, -67]}}, "conductivity_over_relaxation_time_1e18_per_ohm_m_s": {"300 K": [12, 12, 14, 47], "600 K": [18, 18, 20, 42], "900 K": [24, 24, 25, 39]}, "conductivity_over_relaxation_time_by_axis_1e18_per_ohm_m_s": {"best conducting": {"300 K": [15, 15, 16, 51], "600 K": [21, 21, 22, 46], "900 K": [26, 26, 27, 44]}, "second": {"300 K": [11, 11, 14, 51], "600 K": [18, 18, 19, 46], "900 K": [26, 26, 27, 42]}, "third": {"300 K": [9.7, 9.8, 12, 40], "600 K": [15, 16, 18, 35], "900 K": [19, 20, 21, 33]}}, "undoped_seebeck_coefficient_microvolt_per_K": {"300 K": -63, "600 K": -73, "900 K": -61}, "undoped_seebeck_coefficient_with_scattering_by_density_of_states_microvolt_per_K": {"300 K": 1, "600 K": 22, "900 K": 36}, "undoped_seebeck_coefficient_by_axis_microvolt_per_K": {"best conducting": {"300 K": -21, "600 K": -25, "900 K": -51}, "second": {"300 K": -105, "600 K": -74, "900 K": -22}, "third": {"300 K": -80, "600 K": -134, "900 K": -126}}, "undoped_conductivity_over_relaxation_time_1e18_per_ohm_m_s": {"300 K": 12, "600 K": 18, "900 K": 24}, "undoped_conductivity_over_relaxation_time_by_axis_1e18_per_ohm_m_s": {"best conducting": {"300 K": 15, "600 K": 21, "900 K": 26}, "second": {"300 K": 11, "600 K": 18, "900 K": 26}, "third": {"300 K": 9.7, "600 K": 15, "900 K": 19}}, "undoped_carriers_of_each_sign_per_cm3": {"300 K": 1.2e+20, "600 K": 2.3e+20, "900 K": 3.7e+20}, "fermi_level_above_the_conduction_band_bottom_eV": {"300 K": [0.06, 0.06, 0.08, 0.18], "600 K": [0.04, 0.04, 0.06, 0.16], "900 K": [0.02, 0.02, 0.03, 0.13]}, "conductivity_mass_in_electron_masses": {"300 K": [0.46, 0.46, 0.47, 0.6], "600 K": [0.59, 0.59, 0.6, 0.72], "900 K": [0.77, 0.77, 0.78, 0.9]}, "seebeck_mass_in_electron_masses": {"300 K": [1.9, 1.9, 2.0, 2.2], "600 K": [2.1, 2.1, 2.1, 2.1], "900 K": [2.1, 2.1, 2.1, 2.0]}, "highest_power_factor_over_relaxation_time_1e10_W_per_m_K2_s": {"300 K": 22, "600 K": 40, "900 K": 42}, "doping_at_that_power_factor_per_cm3": {"300 K": 6e+20, "600 K": 9e+20, "900 K": 1e+21}, "seebeck_coefficient_at_that_power_factor_microvolt_per_K": {"300 K": -84, "600 K": -100, "900 K": -103}, "overlap_of_these_bands_eV": 0.09}, "structure": {"cell": {"a": 11.581, "b": 3.628, "c": 10.14, "beta": 113.79}, "sites": [["Ni", "2a", 0, 0, 0], ["Pt", "4i", 0.3363, 0, 0.6705], ["Se", "4i", 0.0031, 0, 0.237], ["Se", "4i", 0.3259, 0, 0.4181], ["Se", "4i", 0.3514, 0, 0.923]], "relaxed_in": "r²SCAN+rVV10", "starting_structure": "a calculated one from the Alexandria database"}, "ground_state": {"method": "r²SCAN+rVV10", "program": "dft", "energy_above_hull_meV_per_atom": 30, "magnetic_order": "none"}, "notes_on_the_results": {"notes": ["The undoped crystal's own electrons and holes change the coefficient by 10 μV/K or more up to 10²⁰ per cm³ at 300 K, up to 10²¹ at 600 K and up to 10²¹ at 900 K, and the second set's often at heavier doping and lower temperature too. Those values hang on the overlap, and on giving electrons and holes the same relaxation time. r²SCAN can close a real gap. HSE06 gives these bands a gap of 0.11 eV.", "The bands have an overlap of 0.09 eV, against an overlap of 0.05 eV without spin–orbit coupling. A narrow gap or an overlap can change much with the method, and these results with it.", "Within 0.3 eV of their bottom, the conduction bands have minima at a point near k = (0.44, 0, 0.01) (2 valleys), at a point near k = (0, 0.5, 0) (2 valleys, 0.01 eV higher), at a point near k = (0.74, 0.26, 0.02) (4 valleys, 0.05 eV higher), at a point near k = (0.23, 0.25, 0.02) (4 valleys, 0.08 eV higher) and further off at other points. Here k is in the reciprocal axes of the conventional cell. Valleys with a barrier of under 15 meV between them count as one. Where two bands cross, the interpolation can make the crossing look like a valley.", "The sums count the calculated bands' states within 1.2 eV of the band edges, with BoltzTraP2's limit on the Fermi function's argument (fd._FD_XMAX) set to 60. For the second set, our script finds the mean squared velocity at each energy in bins of 0.005 meV, on up to eight randomly shifted k-meshes.", "BoltzTraP2 interpolated the bands from 3,219 k-points that symmetry leaves distinct, and misses further points near the edges by about 1 meV. The crystal's lattice planes lie up to 9.3 Å apart, so each k-point near a band edge was put on a line of 16 across the zone, at right angles to those planes. As a check, the sums were repeated with lines of half as many, and with a Fourier series that is smoother from one line to the next, and on a coarser mesh of the interpolated bands, each time with other random shifts. That changes the given tables of Seebeck coefficients and conductivities by 1% or less, with a coefficient's size taken as at least 86 μV/K and at most 500.", "If the real crystal has a gap, even HSE06 may leave it too narrow or closed, since the structure was relaxed without one, which can move the bonds that set it.", "The undoped values hang on the overlap, and the coefficient above all on the assumption that electrons and holes have the same relaxation time. At 300, 600 and 900 K the two sets disagree even in its sign, so the bands alone don't settle it.", "The highest power factor is sought among the dopings of 10¹⁷ to 10²¹ per cm³ that give the coefficient the carriers' own sign, and leave the Fermi level within 0.5 eV of the overlap. At 900 K it is still rising at one of those limits. At 300 K its coefficient is under 100 μV/K in size, so the carriers' own conduction of heat would leave a poor thermoelectric.", "The remaining notes are on the crystal's structure and ground state.", "The ground state's bands, in r²SCAN+rVV10, touch or overlap only slightly, and that functional can close a real gap.", "Spin–orbit coupling takes the ground state's density of states at the Fermi level from 0.11 to 0.14 per eV per atom."]}, "run_times": {"this_property": ["r²SCAN single point (9 atoms, 54 k-points): 10 s on 4 vCPUs (Intel Xeon).", "r²SCAN single point (9 atoms, 540 k-points): 14 s on 16 vCPUs (AMD EPYC).", "r²SCAN single point with band energies, 3 runs (9 atoms, 288 k-points): from 6 s (bands at 38 k-points) to 33 s (bands at 316 k-points) on 16 vCPUs, summing to 55 s.", "r²SCAN+SOC single point with band energies, 5 runs (9 atoms, 288 k-points): from 32 s to 98 s (both of those: bands at 133 k-points) on 16 vCPUs, summing to 5.4 min.", "r²SCAN+SOC single point with band energies, 11 runs (9 atoms, 288 k-points): from 54 s to 3.8 min (both of those: bands at 241 k-points) on 16 vCPUs (Intel Xeon), summing to 21 min.", "BoltzTraP2, band interpolation and Boltzmann transport, 4 runs (9 atoms, 8 bands): from 21 s (1,615 irreducible k-points) to 90 s (3,219 irreducible k-points) on 4 vCPUs (AMD EPYC), summing to 4.0 min.", "BoltzTraP2, band interpolation and search for valleys (9 atoms, 8 bands, 575 irreducible k-points): 5 s on 4 vCPUs (AMD EPYC).", "Together these used 7.7 vCPU-hours."]}}